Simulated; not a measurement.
{"formula": "Sr2ScSnO6", "space_group": "Fm-3m", "property": "Mössbauer parameters", "of": {"nucleus": "119Sn"}, "method": {"name": "r²SCAN", "program": "dft", "known_error": "In our tests its isomer shifts missed 27 measured ones by 0.12 mm/s on average, and its splittings were typically a quarter off, and too large for tin(II)."}, "notes": ["The parameters are for atoms at rest. Velocities are for the γ ray of 23.87 keV.", "The hyperfine field rests on the calculated magnetic order, leaves out its orbital and dipolar parts, and isn't given as a value. At Sb in Pd₂MnSb it was 15% too large (Phys. Rev. C 13, OSTI 7362589).", "The isomer shift is against CaSnO₃ or SnO₂, from the density at the nucleus by a straight line that is fitted to the measured shifts of 27 sites. How well it ranks similar crystals hasn't been tested.", "The values leave out spin–orbit coupling.", "The remaining notes are on the crystal's structure and ground state.", "r²SCAN can give a metal moments that are too large, or that the real one lacks, and can choose the wrong order."], "caution": "The crystal's structure or ground state is in some doubt; see the notes after the results.", "structure": {"cell": {"a": 8.17}, "sites": [["Sr", "8c", 0.25, 0.25, 0.25], ["Sc", "4a", 0, 0, 0], ["Sn", "4b", 0.5, 0.5, 0.5], ["O", "24e", 0.2518, 0, 0]], "relaxed_in": "r²SCAN", "starting_structure": "a calculated one from the Alexandria database"}, "values": {"sites": {"Sn": {"isomer_shift_mm_per_s": 0.01, "quadrupole_splitting_mm_per_s": 0, "contact_hyperfine_field_T": null}}}, "ground_state": {"method": "r²SCAN", "program": "dft", "energy_above_hull_meV_per_atom": 78, "magnetic_order": "ferromagnetic"}, "notes_on_the_results": {"notes": ["At Sn the calculation gives a contact hyperfine field of −10.2 T, counted as positive along the crystal's net spin moment.", "By Löwdin's projections, Sn's valence shell holds 0.73 s and 1.53 p electrons. These counts move charge from anions to cations, so they compare only between sites with like neighbours, and to about 0.03 electron. In a few test crystals an s electron was worth about +3.6 mm/s of shift, and a p electron −0.4.", "The remaining notes are on the crystal's structure and ground state.", "The crystal's carriers and moments are those of holes in its anions' p bands. A functional without exact exchange spreads such holes too far, and so can a hybrid on the same symmetric structure. A real crystal would probably trap them, on single anions or in bonds between two, and not be a magnetic metal."]}, "run_times": {"this_property": ["r²SCAN single point with electric field gradients (10 atoms, 14×14×14 k-mesh, spin-polarised): 19 s on 16 vCPUs (AMD EPYC).", "r²SCAN single point with electric field gradients (10 atoms, 11×11×11 k-mesh, spin-polarised): 17 s on 4 vCPUs (AMD EPYC).", "r²SCAN single point (10 atoms, 9×9×9 k-mesh, spin-polarised): 15 s on 4 vCPUs (AMD EPYC).", "Together these used 7.2 vCPU-minutes."]}}